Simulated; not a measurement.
{"formula": "Pb2Ti4O9F2", "space_group": "C2/m", "property": "effective masses", "method": {"name": "r²SCAN without spin–orbit coupling or phonons, as the bare bands' conductivity masses, averaged over each edge's carriers at 300 K", "program": "The DFT code and BoltzTraP2 26.3.1", "known_error": "In our tests against HSE06 with spin–orbit coupling, r²SCAN's mean masses were 8% off for the electrons of 12 semiconductors and 13% off for the holes of nine, which were mostly too light."}, "notes": ["A carrier's mass is the harmonic mean over directions.", "The distance to the next band is the least at one k-point, among the states within 0.1 eV of the edge.", "Values are capped at 50 mₑ. A heavier mass is only rough, and the interpolation's noise can make it far too light.", "Coordinates of k are in the reciprocal axes of the conventional cell.", "The remaining notes are on the crystal's structure and ground state.", "The gap in r²SCAN is typically 20 to 30% too narrow, by our tests."], "structure": {"cell": {"a": 14.771, "b": 3.819, "c": 10.272, "beta": 133.09}, "sites": [["Pb", "4i", 0.4166, 0, 0.1605], ["Ti", "4i", 0.1214, 0, 0.5469], ["Ti", "4i", 0.16, 0, 0.2255], ["O", "2a", 0, 0, 0], ["O", "4i", 0.0617, 0, 0.6632], ["O", "4i", 0.1202, 0, 0.3527], ["O", "4i", 0.3021, 0, 0.758], ["O", "4i", 0.3517, 0, 0.4293], ["F", "4i", 0.2147, 0, 0.064]], "relaxed_in": "r²SCAN", "starting_structure": "a calculated one from the Materials Project"}, "values": {"electron_mass_mₑ": 2.4, "electron_masses_by_direction_mₑ": {"along b": 0.95, "at 10° from c": 5.2, "at 10° from the normal to the bc plane": 28}, "electron_density_of_states_mass_mₑ": 4.4, "effective_density_of_conduction_states_at_300_K_per_cm3": 2.3e+20, "conduction_bottom_at": "zone-boundary point k = (0, 0, 0.5)", "distance_to_the_next_conduction_band_eV": 0.15, "hole_mass_mₑ": 2.5, "hole_masses_by_direction_mₑ": {"along b": 1.4, "at 2° from c": 2.1, "at 2° from the normal to the bc plane": "over 50"}, "hole_density_of_states_mass_mₑ": 5.3, "effective_density_of_valence_states_at_300_K_per_cm3": 3e+20, "valence_top_at": "zone-boundary point k = (0.5, 0.5, −0.5)", "distance_to_the_next_valence_band_eV": 0.22}, "ground_state": {"method": "r²SCAN", "program": "dft", "energy_above_hull_meV_per_atom": 0, "magnetic_order": "none"}, "notes_on_the_results": {"notes": ["Holes, whose edge lies at the zone-boundary point k = (0.5, 0.5, −0.5): 1.41 mₑ along b, 2.14 at 2° from c and 81 at 2° from the normal to the bc plane, with a harmonic mean of 2.53. Their density-of-states mass, with all bands and valleys, is 5.28 mₑ. At the edge's own wavevector, the next band lies 0.43 eV lower. Among the states within 0.1 eV of the edge, that vertical distance falls to about 0.22 eV."]}, "run_times": {"this_property": ["r²SCAN single point with band energies, 5 runs (17 atoms, 48 k-points): from 9 s (bands at 88 k-points) to 15 s (bands at 320 k-points) on 16 vCPUs (AMD EPYC), summing to 66 s.", "r²SCAN single point with band energies (17 atoms, 48 k-points, bands at 1 k-point): 14 s on 4 vCPUs (AMD EPYC).", "BoltzTraP2, band interpolation and Boltzmann transport (17 atoms, 5 bands, 600 irreducible k-points): 11 s on 4 vCPUs (AMD EPYC).", "Together these used 19 vCPU-minutes."]}}